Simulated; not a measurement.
{"formula": "BiRuO4", "space_group": "Cmcm", "property": "altermagnetism and spin splitting", "method": {"name": "r²SCAN", "program": "dft", "known_error": "Its classing of a given order agreed with a second analysis for all 137 antiferromagnets in our tests, so it is as sure as the calculated order and structure."}, "notes": ["The values leave out spin–orbit coupling.", "The remaining notes are on the crystal's structure and ground state.", "The ground state's two gaps alone don't show whether spin–orbit coupling has inverted the bands.", "The magnetic orders were compared without spin–orbit coupling, which is strong on Ru, and can change which is lowest.", "r²SCAN can choose the wrong magnetic order, or give one to a crystal that really has none."], "caution": "The crystal's structure or ground state is in some doubt; see the notes after the results.", "values": {"is_altermagnet": false, "largest_spin_moment_within_a_sphere_μB": 1.13}, "structure": {"cell": {"a": 3.853, "b": 14.692, "c": 5.498}, "sites": [["Bi", "4c", 0, 0.3149, 0.25], ["Ru", "4c", 0, 0.0854, 0.25], ["O", "4a", 0, 0, 0], ["O", "4c", 0, 0.5949, 0.25], ["O", "8f", 0, 0.188, 0.0145]], "relaxed_in": "r²SCAN", "starting_structure": "a calculated one from the Open Quantum Materials Database"}, "ground_state": {"method": "r²SCAN", "program": "dft", "energy_above_hull_meV_per_atom": 16, "magnetic_order": "antiferromagnetic"}, "notes_on_the_results": {"notes": ["In the calculated order, spins are opposed in all of the Ru–Ru pairs at 3.72 Å and in all at 3.85 Å. The real crystal's pattern can be another.", "It isn't an altermagnet, since a translation takes one spin's atoms to the other's, which makes the two spins' bands the same at every k-point. None of the orders that were searched is one.", "The remaining notes are on the crystal's structure and ground state.", "The crystal lies 16 meV per atom above another structure of this formula, one from Alexandria in space group P2_1/c.", "Without a U, the gap in r²SCAN of a compound with moments on an open d shell can be several times too narrow."]}}